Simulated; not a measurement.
{"formula": "ScPdCuAu", "space_group": "F-43m", "property": "relaxed structure and formation energy", "method": {"name": "r²SCAN", "program": "our DFT code", "known_error": "On alloys and other crystals with few anions or none in our tests, it missed measured formation enthalpies by 0.05 eV per atom and volumes by 1.5% on average. Its competing phases and elements may have used any of our builds. Put on one zero, their energies agreed within 0.13 meV per atom in nine of ten, but about one magnetic run in fifty ended in another state."}, "notes": ["A learned potential took the relaxation's first steps, and DFT finished it. No distortion of lower symmetry was looked for, except any that an order of spins or orbitals brings, so the crystal may be unstable against one.", "The values with spin–orbit coupling rest on a further run, with no atom moved. All the others leave it out. In our tests on six compounds, our DFT code and VASP differed by 0.01 eV per atom on average in the coupling's effect on the formation energy.", "The hull is built from a list of measured and predicted phases of these elements, in the same method. Most of those were relaxed by a learned potential and then loosely by DFT, which in a few left the potential's cell as it was.", "In our tests the cohesive energies of 22 transition metals missed by 0.4 eV per atom on average, and a compound carries its elements' errors in proportion.", "The states at the Fermi level are averaged over about 0.1 eV.", "The formation energy is relative to hcp Sc (ferromagnetic in r²SCAN, unlike the real metal; the moments lower that metal by about 40 meV per Sc atom), fcc Pd (ferromagnetic in r²SCAN, unlike the real metal; the moments lower that metal by about 10 meV per Pd atom), fcc Cu and fcc Au.", "Our list of phases has no other structure of this formula, so none was compared."], "values": {"formation_energy_eV_per_atom": -0.572, "energy_above_hull_meV_per_atom": 121, "cohesive_energy_eV_per_atom": 4.43, "band_gap_eV": 0.0, "states_at_fermi_level_per_eV_per_atom": 0.47, "unenhanced_sommerfeld_coefficient_mJ_per_K2_per_mol_of_atoms": 1.1, "density_g_per_cm3": 10.64, "volume_Å3_per_atom": 16.07, "magnetic_order": "none", "formation_energy_with_spin_orbit_eV_per_atom": -0.582, "band_gap_with_spin_orbit_eV": 0.0, "states_at_fermi_level_with_spin_orbit_per_eV_per_atom": 0.45, "dimensions_of_bonding": 3, "is_polar": false, "nearest_neighbours_Å": {"Pd–Cu": 2.75, "Sc–Au": 2.75, "Sc–Pd": 2.75}, "neighbours": {"Sc": "4 Pd at 2.75 Å, 4 Au at 2.75 Å and 6 Cu at 3.18 Å", "Pd": "4 Cu at 2.75 Å, 4 Sc at 2.75 Å and 6 Au at 3.18 Å", "Cu": "4 Pd at 2.75 Å, 4 Au at 2.75 Å and 6 Sc at 3.18 Å", "Au": "4 Sc at 2.75 Å, 4 Cu at 2.75 Å and 6 Pd at 3.18 Å"}, "lowest_mixture_of_other_formulas": [{"formula": "ScAu2", "space_group": "I4/mmm", "share_of_atoms": 0.375, "formation_energy_eV_per_atom": -0.874, "structure_is_from": "the Materials Project"}, {"formula": "Sc2Pd5Cu", "space_group": "Pbam", "share_of_atoms": 0.333, "formation_energy_eV_per_atom": -0.832, "structure_is_by_analogy": true}, {"formula": "ScPdCu4", "space_group": "F-43m", "share_of_atoms": 0.25, "formation_energy_eV_per_atom": -0.35, "structure_is_from": "OQMD"}, {"formula": "Cu", "share_of_atoms": 0.042}], "energy_above_that_mixture_meV_per_atom": 121}, "structure": {"cell": {"a": 6.358}, "sites": [["Sc", "4a", 0, 0, 0], ["Pd", "4c", 0.25, 0.25, 0.25], ["Cu", "4b", 0.5, 0.5, 0.5], ["Au", "4d", 0.75, 0.75, 0.75]], "relaxed_in": "r²SCAN", "before_relaxation": {"source": "a calculated one from the Alexandria database", "space_group": "F-43m", "cell": {"a": 6.429}, "sites": [["Sc", "4a", 0, 0, 0], ["Pd", "4c", 0.25, 0.25, 0.25], ["Cu", "4b", 0.5, 0.5, 0.5], ["Au", "4d", 0.75, 0.75, 0.75]]}}, "notes_on_the_results": {"notes": ["No lower state came from starting with parallel or opposed spins."]}, "run_times": {"relaxation_and_ground_state": ["The learned potential PET-MAD, first guess at the structure, which DFT may not use (4 atoms): 16 s on 4 vCPUs (Intel Xeon).", "Our DFT code, r²SCAN single point, 7 runs: from 7 s (4 atoms, 8×8×8 k-mesh, light settings) to 21 s (8 atoms, 256 k-points, spin-polarised, light settings) on 4 vCPUs (Intel Xeon), summing to 88 s.", "Our DFT code, r²SCAN relaxation, 2 runs (4 atoms): 15 s (8×8×8 k-mesh, 5 steps) and 26 s (15×15×15 k-mesh, 4 steps) on 4 vCPUs (Intel Xeon).", "Our DFT code, r²SCAN single point with band energies (4 atoms, 9×9×9 k-mesh, bands at 132 k-points): 14 s on 4 vCPUs (Intel Xeon).", "Our DFT code, r²SCAN single point with density of states (4 atoms, 13×13×13 k-mesh): 21 s on 4 vCPUs (Intel Xeon).", "Our DFT code, r²SCAN+SOC single point with density of states (4 atoms, 13×13×13 k-mesh): 11 s on 16 vCPUs (Intel Xeon).", "Together these used 15 vCPU-minutes."]}}